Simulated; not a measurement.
{"formula": "EuSnS2", "space_group": "P2_1/c", "property": "magnetic ground state among collinear orders", "method": {"name": "r²SCAN+rVV10", "program": "dft", "known_error": "On compounds whose moments are Eu's in our tests, it told rightly whether a magnet has a net moment or is an antiferromagnet in 40 of 65, gave a net moment to 25 of the 51 antiferromagnets, and gave moments to all 6 that have no magnetic order. Its competing phases and elements may have used any of our builds. Put on one zero, their energies agreed within 0.13 meV per atom in nine of ten, but about one magnetic run in fifty ended in another state."}, "notes": ["The moments are spins alone, and a site's is that within a sphere whose radius is about 0.4 of its atom's shortest bond.", "A label such as S1 counts that element's sites, in the structure's order.", "The values with spin–orbit coupling rest on a further run, with no atom moved and the spins started along c. All the others leave it out.", "r²SCAN can make the volume of a compound of divalent Eu 5% too small.", "r²SCAN puts europium's filled 4f states too high, so the real gap may be much wider than r²SCAN's."], "caution": "Some of these results are doubtful; see the notes after them.", "values": {"magnetic_order": "ferromagnetic", "kind_of_order_is_decided_in_this_method": false, "net_moment_μB_per_formula_unit": 7.0, "magnetisation_T": 0.82, "site_moments_μB": {"Eu": 6.82, "S1": -0.04}, "with_spin_orbit": {"sizes_of_spin_moments_μB": {"Eu": 6.78}, "net_spin_moment_μB_per_formula_unit": 6.98}, "without_it_on_the_same_k_points": {"sizes_of_spin_moments_μB": {"Eu": 6.82}, "net_spin_moment_μB_per_formula_unit": 7.0}, "list_of_orders": [{"order": "parallel spins", "energy_meV_per_magnetic_atom": 0}, {"order": "spins opposed in none of the Eu–Eu pairs at 4.05 Å, none at 4.17 Å, none at 5.80 Å, all at 5.86 Å and none at 5.89 Å", "energy_meV_per_magnetic_atom": 1.5}, {"order": "spins opposed in half of the Eu–Eu pairs at 4.05 Å, half at 4.17 Å, none at 5.80 Å, half at 5.86 Å and all at 5.89 Å", "energy_meV_per_magnetic_atom": 8.7}, {"order": "spins opposed in half of the Eu–Eu pairs at 4.05 Å, half at 4.17 Å, half at 5.80 Å, none at 5.86 Å and none at 5.89 Å", "energy_meV_per_magnetic_atom": 8.8}, {"order": "spins opposed in half of the Eu–Eu pairs at 4.05 Å, half at 4.17 Å, all at 5.80 Å, all at 5.86 Å and all at 5.89 Å", "energy_meV_per_magnetic_atom": 9.5}]}, "structure": {"cell": {"a": 5.856, "b": 11.546, "c": 5.892, "beta": 95.33}, "sites": [["Eu", "4e", 0.0489, 0.1222, 0.2624], ["Sn", "4e", 0.4635, 0.6233, 0.7008], ["S", "4e", 0.0924, 0.1238, 0.7665], ["S", "4e", 0.4449, 0.6521, 0.1406]], "relaxed_in": "r²SCAN+rVV10", "starting_structure": "a calculated one from the Open Quantum Materials Database"}, "ground_state": {"method": "r²SCAN+rVV10", "program": "dft", "energy_above_hull_meV_per_atom": 21}, "notes_on_the_results": {"notes": ["By their coarse meshes of k-points, the list's energies can be several meV off.", "The magnetic order is undecided, since the lowest states are too close to rank with confidence. One of them has opposed spins and no net moment, and the values are for another. The pairs that S bridges at over 140° are Eu–S–Eu at 5.80 to 5.89 Å (154 to 170°).", "This is the lowest state found from 16 collinear starts. The list's distances and energies, per Eu, are from rougher runs with fewer k-points, on the structure relaxed from parallel spins. With the full k-points, and relaxed only where that promised a gain, the best other state lies 1.5 meV per Eu higher. The list leaves out further states, from +9.1 up."]}}